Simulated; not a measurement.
{"formula": "Er2CdS4", "space_group": "Fd-3m", "property": "an insulator's quasiparticle gap, as photoemission measures it", "method": {"name": "a repeat of G₀W₀, starting from the crystal as relaxed in r²SCAN", "program": "Our DFT code for the ground state", "settings": {"start": "r²SCAN"}, "as_run": ["VASP couldn't repeat G₀W₀ from r²SCAN. VASP has no PAW file for GW of Er."], "the_first_calculation_in_general": "One step of many-body perturbation theory corrects a starting functional's band edges for screened exchange and correlation. Excitons, phonons and spin–orbit coupling, which usually lower absorption edges, are left out. Started from r²SCAN it averaged 0.1 eV above 24 simple solids' measured gaps, and started from HSE06 0.3, scattering by 0.2. From r²SCAN, shallow filled d levels left gaps too narrow, by 1.4 eV in CuCl and 0.5 in ZnO, probably partly because our basis is incomplete. Our DFT code calculates the quasiparticle levels. Our own scripts extrapolate them in plane waves and k-points, interpolate the corrections onto the crystal's denser bands, and for heavy atoms may estimate spin–orbit coupling from its effect in r²SCAN.", "caveats": ["Our PAW files hold the 4f electrons of Er in the core, as those of a trivalent ion, so its 4f moments and levels are left out unless a method treats that shell by name."]}, "structure": {"origin_choice": 2, "cell": {"a": 11.155}, "sites": [["Er", "16c", 0, 0, 0], ["Cd", "8b", 0.375, 0.375, 0.375], ["S", "32e", 0.2425, 0.2425, 0.2425]], "relaxed_in": "r²SCAN", "starting_structure": "a measured one from the Crystallography Open Database"}, "values": {}, "notes_on_the_results": {"notes": ["VASP couldn't repeat G₀W₀ from r²SCAN. VASP has no PAW file for GW of Er."]}}